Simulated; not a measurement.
{"formula": "Ca4BiSbI2", "space_group": "P2/m", "property": "Bader charges", "method": {"name": "r²SCAN+rVV10, with Bader's analysis of the density", "program": "our DFT code", "known_error": "In our tests on over 100 crystals, our DFT code's and VASP's mean charges of an element differed by 0.01 e in the median, and by about 0.3 e at most, in perchlorates, where our DFT code's match a calculation with all the electrons."}, "notes": ["A Bader charge is not an oxidation state: in a salt it's usually smaller, and in an alloy it also counts how the atoms share the space.", "Our own script averages the atoms' charges, and gives any maximum of the density on a bond between two like atoms of a non-metal or metalloid to those atoms.", "The values leave out spin–orbit coupling.", "The remaining notes are on the crystal's structure and ground state.", "Without spin–orbit coupling, the gap in r²SCAN+rVV10 of a compound of Pb, Bi or Po can be far wider than the real one, as it is in PbTe and Bi₂Te₃.", "With spin–orbit coupling a gap in r²SCAN+rVV10 is usually too narrow, so it needn't be nearer the real one than the gap without."], "structure": {"cell": {"a": 7.931, "b": 4.627, "c": 8.016, "beta": 109.69}, "sites": [["Ca", "2m", 0.209, 0, 0.7338], ["Ca", "2n", 0.2103, 0.5, 0.2394], ["Bi", "1a", 0, 0, 0], ["Sb", "1f", 0, 0.5, 0.5], ["I", "1e", 0.5, 0.5, 0], ["I", "1g", 0.5, 0, 0.5]], "relaxed_in": "r²SCAN+rVV10", "starting_structure": "a calculated one from the Alexandria database"}, "values": {"mean_charges_e": {"Ca": 1.44, "Bi": -1.96, "Sb": -2.01, "I": -0.89}, "mean_basin_volumes_Å3": {"Ca": 15.8, "Bi": 54.7, "Sb": 53.5, "I": 52.7}}, "ground_state": {"method": "r²SCAN+rVV10", "program": "our DFT code", "energy_above_hull_meV_per_atom": 23, "magnetic_order": "none"}, "run_times": {"this_property": ["Our DFT code, r²SCAN+rVV10 single point with Bader charges (8 atoms, 128 k-points): 46 s on 4 vCPUs (Intel Xeon)."]}}